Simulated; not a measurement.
{"formula": "Rh", "space_group": "Fm-3m", "property": "relaxed structure and ground state", "method": {"name": "optB86b-vdW", "program": "VASP 6.6.1", "in_general": "The crystal is relaxed with density functional theory in VASP, a plane-wave PAW code, using optB86b-vdW, a nonlocal van der Waals functional, with spin. DFT starts from a learned potential's guess (PET-MAD or PET-OMat) where that lies near the starting structure, and from the starting structure too where the guess goes far. A few collinear magnetic orders are tried wherever a moment survives, and the relaxation keeps the starting symmetry unless such an order lowers it. All this is at 0 K, for perfectly ordered crystals, without zero-point energy, spin–orbit coupling or a Hubbard U. VASP gives the energies, forces and stresses, and our own optimiser moves the atoms and the cell, with the stress corrected for the finite cutoff."}, "structure": {"cell": {"a": 3.806}, "sites": [["Rh", "4a", 0, 0, 0]], "relaxed_in": "optB86b-vdW", "starting_structure": "a measured one from the Crystallography Open Database", "before_relaxation": {"space_group": "Fm-3m", "cell": {"a": 3.803}, "sites": [["Rh", "4a", 0, 0, 0]]}}, "values": {"volume_Å3_per_atom": 13.78, "density_g_per_cm3": 12.4, "formation_energy_eV_per_atom": 0.0, "band_gap_eV": 0.0, "magnetic_order": "none"}, "measured": ["Measured at an unlisted temperature: a = 3.803 Å (Wyckoff, Crystal Structures, volume 1, 1963; COD 9008482). The relaxed volume is 0.2% larger."], "notes_on_the_results": {"notes": ["Relaxed Rh: space group Fm-3m, 1 atom in the primitive cell, 13.78 Å³ per atom, 12.40 g/cm³", "Neighbours: Rh has 12 Rh at 2.69 Å [cuboctahedron].", "Formation energy: 0.000 eV per atom, from fcc Rh (space group Fm-3m).", "Magnetism: no moments. No lower state came from starting with parallel or opposed spins.", "Band gap (optB86b-vdW): none, so it is a metal. The density of states at the Fermi level, averaged over about 0.1 eV, is 1.30 per eV per atom."]}, "run_times": {"this_calculation": ["VASP, optB86b-vdW single point, 5 runs (light settings): from 8 s (1 atom, 14×14×14 k-mesh) to 38 s (2 atoms, 1,372 k-points, spin-polarised) on 16 vCPUs, summing to 1.8 min.", "The learned potential PET-OMat, finite-difference Hessian to precondition DFT's relaxation, 2 runs (1 atom): 12 to 13 s each on 4 vCPUs (Intel Xeon).", "VASP, optB86b-vdW relaxation, 2 runs (1 atom, 3 steps): 40 s (20×20×20 k-mesh) and 2.2 min (15×15×15 k-mesh) on 16 vCPUs (AMD EPYC).", "VASP, optB86b-vdW single point with band energies (1 atom, 15×15×15 k-mesh, bands at 256 k-points): 18 s on 16 vCPUs (AMD EPYC).", "Together these used 81 vCPU-minutes."]}}